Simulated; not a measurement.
{"formula": "C44H22F4N4", "space_group": "P-1", "property": "spin–orbit splittings at the band edges", "method": {"name": "r²SCAN with spin–orbit coupling", "program": "dft", "known_error": "In our tests on 11 semiconductors with no atom heavier than tellurium, r²SCAN's split-off energies were typically 5% under the measured ones (in Carrier and Wei, arXiv:cond-mat/0403409), while its gaps are usually too narrow, and its spin splittings have had only one test against measurement (Sakano et al., arXiv:1205.3005)."}, "notes": ["The bands, and so the gap, were made self-consistent with spin–orbit coupling, with no atom moved.", "The crystal has an inversion, which with time reversal keeps every level twofold, so no band's spins are split.", "Coordinates of k are in the reciprocal axes of the conventional cell."], "caution": "The crystal's structure or ground state is in some doubt; see the notes after the results.", "values": {"r²SCAN_gap_without_the_coupling_eV": 0.52, "r²SCAN_gap_with_the_coupling_eV": 0.52, "valence_top_at": "zone-boundary point k = (0, 0.5, 0)", "conduction_bottom_at": "zone-boundary point k = (0, 0.5, 0)", "valence_spin_splitting_meV": 0, "valence_spin_splitting_coefficient_α_eV_Å": 0, "conduction_spin_splitting_meV": 0, "conduction_spin_splitting_coefficient_α_eV_Å": 0}, "structure": {"cell": {"a": 6.861, "b": 9.3, "c": 11.736, "alpha": 84.2, "beta": 84.95, "gamma": 89.68}, "sites": [["C", "2i", 0.0622, 0.1257, 0.0385], ["C", "2i", 0.0264, 0.1852, 0.7219], ["C", "2i", 0.0188, 0.5846, 0.3923], ["C", "2i", 0.0381, 0.6694, 0.2847], ["C", "2i", 0.0631, 0.354, 0.5085], ["C", "2i", 0.0819, 0.4385, 0.4008], ["C", "2i", 0.1071, 0.1262, 0.6259], ["C", "2i", 0.1277, 0.208, 0.5174], ["C", "2i", 0.1226, 0.606, 0.1873], ["C", "2i", 0.1384, 0.903, 0.9536], ["C", "2i", 0.1982, 0.0308, -0.0067], ["C", "2i", 0.166, 0.3778, 0.3016], ["C", "2i", 0.185, 0.465, 0.1955], ["C", "2i", 0.2115, 0.1501, 0.4168], ["C", "2i", 0.2299, 0.2317, 0.3128], ["C", "2i", 0.2831, 0.8004, 0.9027], ["C", "2i", 0.3804, 0.3874, 0.8212], ["C", "2i", 0.4172, 0.5618, 0.5947], ["C", "2i", 0.4362, 0.6414, 0.4906], ["C", "2i", 0.4613, 0.334, 0.7186], ["C", "2i", 0.4798, 0.415, 0.6113], ["C", "2i", 0.4764, 0.8112, 0.2631], ["H", "2i", 0.01, 0.1205, 0.8044], ["H", "2i", 0.1119, 0.2255, 0.0669], ["H", "2i", 0.1565, 0.0148, 0.6327], ["H", "2i", 0.1372, 0.6713, 0.1051], ["H", "2i", 0.2615, 0.039, 0.4232], ["H", "2i", 0.252, 0.421, 0.1194], ["H", "2i", 0.3528, 0.0567, -0.0118], ["H", "2i", 0.2138, 0.6983, 0.891], ["H", "2i", 0.2946, 0.1845, 0.2377], ["H", "2i", 0.403, 0.7763, 0.9572], ["H", "2i", 0.3497, 0.8471, 0.8192], ["N", "2i", 0.3167, 0.4209, 0.9094], ["N", "2i", 0.4272, 0.9292, 0.2408], ["F", "2i", 0.3355, 0.6236, 0.6842], ["F", "2i", 0.3718, 0.7769, 0.4842]], "relaxed_in": "r²SCAN+rVV10", "starting_structure": "a measured one from the Crystallography Open Database"}, "ground_state": {"method": "r²SCAN+rVV10", "program": "dft", "energy_above_hull_meV_per_atom": 310, "magnetic_order": "none"}, "notes_on_the_results": {"notes": ["Without the coupling, neither edge is a threefold level that lies clear of the other bands, so no split-off energy is given.", "The remaining notes are on the crystal's structure and ground state.", "The crystal's relaxation moved far from the starting structure.", "Its volume ends 6% smaller than in the measured structure from which it began. The calculation leaves out thermal and zero-point expansion.", "In our tests on crystals of molecules, so narrow a gap in r²SCAN+rVV10 was typically 25 to 40% narrower than HSE06's, which may itself be too narrow."]}, "run_times": {"this_property": ["r²SCAN single point, 2 runs (74 atoms): 12 s (12 k-points) and 20 s (60 k-points) on 16 vCPUs.", "r²SCAN single point with band energies, 3 runs (74 atoms, 36 k-points): from 29 s (bands at 38 k-points) to 1.8 min (bands at 112 k-points) on 16 vCPUs, summing to 3.3 min.", "r²SCAN+SOC single point with band energies (74 atoms, 24 k-points, with a search for the band edges over many further k-points): 66 s on 16 vCPUs (Intel Xeon).", "Together these used 78 vCPU-minutes."]}}